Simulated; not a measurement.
{"formula": "MgCo6Zn6", "space_group": "Immm", "property": "magnetic ground state among collinear orders", "method": {"name": "r²SCAN", "program": "dft", "known_error": "On metals of V to Ni other than oxides and halides in our tests, it told rightly whether a magnet has a net moment or is an antiferromagnet in 82 of 96, made strong magnets' net moments 14% too large on average, and gave moments to 13 of 22 that have no magnetic order. Its competing phases and elements may have used any of our builds. Put on one zero, their energies agreed within 0.13 meV per atom in nine of ten, but about one magnetic run in fifty ended in another state."}, "notes": ["The moments are spins alone, and a site's is that within a sphere whose radius is about 0.4 of its atom's shortest bond.", "A label such as Co1 counts that element's sites, in the structure's order.", "Moments that are too large can reverse the polarisation's sign, as they do in iron.", "r²SCAN puts the magnetic metals Cr, Fe and Co too low in energy beside many of their compounds, so one that has been made can seem unstable, most of all where that element is among its competing phases.", "In our tests r²SCAN made most magnetic metals' net moments too large, a few by over half. A weak moment can be several times too large, and even a large one may not be real."], "caution": "Some of these results are doubtful; see the notes after them.", "values": {"magnetic_order": "ferromagnetic", "kind_of_order_is_decided_in_this_method": true, "net_moment_μB_per_formula_unit": 8.79, "magnetisation_T": 0.6, "site_moments_μB": {"Co1": 1.66, "Co2": 1.63, "Zn1": -0.05, "Zn2": -0.04, "Zn3": -0.04}, "spin_polarisation_at_fermi_level_percent": -26, "list_of_orders": [{"order": "parallel spins", "energy_meV_per_magnetic_atom": 0}, {"order": "spins opposed in none of the Co1–Co2 pairs at 2.42 Å and half of the Co1–Co1 pairs at 4.07 Å", "energy_meV_per_magnetic_atom": 15.4}, {"order": "spins opposed in none of the Co1–Co2 pairs at 2.42 Å and all of the Co1–Co1 pairs at 4.07 Å", "energy_meV_per_magnetic_atom": 26}, {"order": "spins opposed in all of the Co1–Co2 pairs at 2.42 Å and all of the Co1–Co1 pairs at 4.07 Å", "energy_meV_per_magnetic_atom": 230}]}, "structure": {"cell": {"a": 4.837, "b": 8.446, "c": 8.38}, "sites": [["Mg", "2a", 0, 0, 0], ["Co", "4h", 0, 0.259, 0.5], ["Co", "8k", 0.25, 0.25, 0.25], ["Zn", "4g", 0, 0.3267, 0], ["Zn", "4i", 0, 0, 0.344], ["Zn", "4j", 0.5, 0, 0.1856]], "relaxed_in": "r²SCAN", "starting_structure": "a calculated one from the Alexandria database"}, "ground_state": {"method": "r²SCAN", "program": "dft", "energy_above_hull_meV_per_atom": 48}, "notes_on_the_results": {"notes": ["By their coarse meshes of k-points, the list's energies can be several meV off.", "The polarisation is averaged over about 0.1 eV, and is negative since it favours the minority spin.", "This is the lowest state found from 13 collinear starts. The list's distances and energies, per Co, are from rougher runs with fewer k-points, on the structure relaxed from parallel spins. With the full k-points, and relaxed only where that promised a gain, the best other state of short period (spins opposed in none of the Co1–Co2 pairs at 2.42 Å and all of Co1–Co1 at 4.07 Å) lies 26 meV per Co higher. An order that turns over less often, as with two layers up and two down, or unevenly, as with one spin in four, lies closer to parallel spins, at +14.6 meV per Co with the full k-points, but isn't counted as the best other state. The list leaves out further states, from +140 up."]}}